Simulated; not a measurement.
{"material": "amorphous SiO₂/largely crystalline HfO₂ with an oxide layer of 75% La and 25% Hg", "family": "dipole layers between amorphous silica and largely crystalline hafnia", "design": {"dopant": "La", "codopant": "Hg", "share": 25}, "added_cations_1e14_per_cm2": {"Hg": 1.81, "La": 5.44}, "method": "Learned potentials made this structure. NEP89 quenched the two films, and PET-MAD relaxed them, and then, with every mass set to 25 u, melted the middle of the stack at 5000 K, held it at 3200 K for 4.5 ps, cooled it to 1400 K in 9 ps and then to 100 K, and relaxed it. r²SCAN at 500 eV (PAW, Γ point, dipole correction) then relaxed it for up to 12 steps, towards 0.12 eV/Å. Atoms tagged 0 stayed where the potentials put them, and those tagged 2 moved as one body. The undoped stacks' and crystalline oxides' values were calculated beforehand in the DFT code, with the same PAW files. A threshold shift is the vacuum step of a blank, which is the same stack with a layer of HfO₂, less this stack's.", "check_against_measurements": "This method missed its check: for six elements, differences between mean shifts were 0.32 V off, where 0.25 was allowed and predicting no change gives 0.44. That supports a large change's direction, and not its size. The other quantities are unchecked. No measured shift was compared for Hg.", "limits": "There is no silicon channel, gate metal or fixed charge, and the layer was put at the interface by hand. The potentials have no explicit long-range electrostatics. PET-MAD's energies favour large dipoles more than r²SCAN's do, so it probably exaggerates differences between layers. The slab's free faces can set its gap. The melt's height is fixed by an assumed volume for each oxide, which the added thickness mostly repeats.", "note": "This is one small glass. Its step scatters from glass to glass by 0.6 to 1.2 V, depending on the layer, so only the mean of many is a prediction. A state's shares are as the DFT code divides it among the atoms, and another division would give other shares.", "zero_of_the_shifts": "The blank only adds HfO₂ to HfO₂, which should shift nothing, yet its vacuum step lies 0.26 ± 0.05 V from that of the stack with no layer, for an unknown cause. So the zero of these shifts is unsure by about that much, and those from the blank were mostly more negative than the measured ones.", "threshold_shift_of_all_cells_V": {"mean": -0.756, "standard_error": 0.068, "cells": 102, "mean_from_the_stack_with_no_layer": -0.483}, "r2SCAN": {"vacuum_step_hafnia_less_silica_eV": -0.689, "slab_gap_eV": 3.269, "highest_filled_state_shares": {"Si": 0.01, "O": 0.93, "Hf": 0.01, "La": 0.04, "Hg": 0.02}, "lowest_empty_state_shares": {"Si": 0.03, "O": 0.54, "Hf": 0.03, "La": 0.06, "Hg": 0.34}, "threshold_shift_V": -0.716, "largest_force_left_eV_per_angstrom": 0.109, "dopants": {"Hg": {"effective_coordination_number": 2.06, "oxygen_bond_angstrom": 2.045, "share_of_its_oxygens_on_Si": 0.25, "share_of_its_oxygens_on_Hf": 0.5}, "La": {"effective_coordination_number": 4.63, "oxygen_bond_angstrom": 2.387, "share_of_its_oxygens_on_Si": 0.39, "share_of_its_oxygens_on_Hf": 0.44}}, "Si_O_Si_bridges": 44, "oxygens_on_one_Si": 8, "O_O_bonds": 0}, "structure_from_the_learned_potentials": {"cell_angstrom": [10.5, 10.5, 29.0], "elements": "Si O Si O O Si Si O Si O O O O Si O Si O O O O Si O Si O O Si Si Si O O O O Si O O Si O O O Si O O O Si O Si O O O O O O O Si Si O O O O O O O Si Si Si O Si O O Si O O O Hf O O O Hf Hf O Hf O O O O O O O O O O Hf O O O Hf O O O Hf O O O O O Hf O O O Hf O Hf O Hf Hf O Hf O O O O O Hf Hf O Hf Hf O O O Hf O Hf Hf O O Hf O O O Hf O Hf Hf O O O O La La La O Hg O La O O O O O Hg La La", "tags": "0000110001101111111110100001111010101101010011010100110011100000000011001221112122121221222111111121221122212212212212111222111122122112212221111111111111111111111", "positions_angstrom": [[4.75, 7.036, 8.502], [2.42, 5.132, 5.757], [0.911, 1.338, 6.022], [9.968, 1.146, 5.252], [5.737, 0.244, 11.602], [7.051, 5.402, 9.128], [4.015, 5.354, 6.134], [6.361, 6.863, 8.712], [9.177, 10.267, 5.686], [10.132, 8.194, 9.647], [2.064, 3.207, 13.012], [8.077, 5.046, 7.855], [5.596, 3.064, 14.817], [4.428, 0.803, 10.796], [5.85, 4.308, 9.422], [9.55, 9.557, 10.328], [3.34, 4.666, 10.041], [7.934, 9.464, 10.502], [4.522, 0.715, 9.18], [2.084, 8.818, 9.244], [1.867, 4.653, 9.333], [4.184, 5.686, 7.743], [3.026, 8.601, 10.573], [8.884, 2.545, 7.967], [4.571, 6.675, 5.346], [6.017, 2.934, 6.109], [1.333, 4.062, 6.35], [7.238, 0.358, 11.017], [2.28, 7.822, 11.73], [7.094, 6.918, 12.622], [3.333, 10.153, 11.129], [9.097, 10.41, 7.326], [6.662, 4.301, 14.811], [2.568, 8.235, 5.365], [0.003, 2.018, 12.01], [8.727, 3.839, 6.994], [10.142, 0.512, 14.159], [7.034, 1.256, 9.644], [7.56, 3.459, 5.905], [6.935, 5.418, 12.112], [10.188, 4.301, 6.357], [4.393, 2.452, 11.032], [1.618, 2.688, 5.516], [0.97, 7.788, 8.718], [1.308, 6.208, 9.067], [9.775, 0.714, 12.623], [4.386, 8.223, 7.442], [7.693, 4.231, 16.075], [6.209, 0.022, 7.361], [9.855, 0.512, 9.663], [0.701, 8.116, 7.183], [10.209, 9.089, 5.165], [1.003, 3.865, 10.461], [0.695, 3.487, 12.058], [6.171, 10.5, 5.731], [0.667, 1.459, 7.621], [7.727, 5.391, 10.634], [10.392, 4.721, 12.658], [4.215, 7.625, 9.935], [5.818, 1.536, 5.27], [7.659, 10.104, 5.155], [1.819, 3.884, 7.872], [4.148, 8.184, 5.82], [5.887, 1.155, 8.471], [1.2, 8.951, 5.879], [4.926, 4.071, 5.717], [9.696, 1.158, 8.211], [5.078, 9.391, 5.23], [7.429, 4.422, 13.336], [4.726, 4.014, 10.567], [1.77, 10.483, 5.891], [5.759, 2.565, 7.68], [4.088, 7.742, 19.899], [4.237, 2.475, 23.42], [0.237, 9.478, 21.832], [6.627, 4.173, 20.043], [2.68, 0.632, 16.109], [5.199, 9.464, 19.705], [6.903, 7.724, 22.318], [3.82, 9.463, 18.048], [4.24, 5.973, 23.419], [3.094, 0.725, 23.842], [4.04, 4.202, 19.83], [5.536, 7.723, 23.79], [5.766, 5.687, 14.919], [0.239, 5.977, 21.832], [5.488, 9.477, 21.834], [6.463, 2.327, 18.059], [0.284, 4.224, 23.787], [8.013, 2.474, 22.029], [8.016, 5.975, 22.027], [2.64, 4.178, 18.195], [6.592, 7.711, 20.21], [1.233, 6.052, 18.123], [1.126, 4.224, 20.079], [5.181, 5.987, 19.664], [9.092, 5.454, 18.625], [8.966, 2.698, 18.588], [8.344, 4.225, 23.84], [0.083, 6.078, 19.749], [5.485, 2.476, 21.833], [3.096, 7.726, 23.841], [1.824, 6.169, 14.063], [6.59, 9.451, 18.252], [0.234, 2.474, 21.829], [9.489, 2.474, 23.416], [3.093, 4.225, 23.845], [1.433, 0.725, 20.134], [5.535, 4.224, 23.789], [9.492, 9.474, 23.42], [6.617, 0.755, 20.175], [9.488, 5.974, 23.417], [0.287, 0.726, 23.789], [7.617, 4.208, 18.126], [1.652, 4.225, 22.316], [2.766, 9.476, 22.03], [2.645, 0.732, 18.269], [5.488, 5.974, 21.832], [7.92, 0.594, 16.464], [9.401, 0.709, 20.034], [1.321, 2.413, 18.139], [8.346, 0.727, 23.844], [4.239, 9.475, 23.419], [6.902, 0.725, 22.318], [3.859, 2.472, 17.964], [0.007, 9.507, 19.732], [7.86, 7.766, 18.497], [5.46, 9.39, 14.956], [2.763, 2.476, 22.031], [2.766, 5.974, 22.03], [5.18, 2.477, 19.669], [5.536, 0.726, 23.791], [1.652, 0.724, 22.315], [2.628, 7.74, 18.376], [3.756, 6.011, 18.11], [8.014, 9.475, 22.036], [1.654, 7.725, 22.316], [1.222, 9.596, 18.123], [8.345, 7.722, 23.844], [0.286, 7.726, 23.788], [6.901, 4.225, 22.316], [6.558, 6.07, 18.167], [7.932, 0.768, 18.544], [0.114, 2.356, 19.721], [9.377, 7.737, 19.885], [9.114, 9.56, 18.23], [2.018, 7.81, 16.323], [2.355, 4.384, 16.199], [3.556, 4.845, 14.261], [10.029, 9.595, 16.013], [7.096, 7.67, 14.744], [8.488, 7.612, 16.606], [3.641, 8.656, 15.446], [8.18, 0.911, 12.216], [0.29, 7.021, 12.463], [1.412, 7.759, 20.114], [10.188, 9.776, 11.823], [9.882, 7.779, 14.43], [5.337, 4.847, 11.86], [4.085, 0.733, 19.812], [2.118, 1.84, 14.602], [5.765, 1.047, 15.995], [0.462, 5.988, 15.819]]}, "structure_after_r2SCAN": {"cell_angstrom": [10.5, 10.5, 29.0], "elements": "Si O Si O O Si Si O Si O O O O Si O Si O O O O Si O Si O O Si Si Si O O O O Si O O Si O O O Si O O O Si O Si O O O O O O O Si Si O O O O O O O Si Si Si O Si O O Si O O O Hf O O O Hf Hf O Hf O O O O O O O O O O Hf O O O Hf O O O Hf O O O O O Hf O O O Hf O Hf O Hf Hf O Hf O O O O O Hf Hf O Hf Hf O O O Hf O Hf Hf O O Hf O O O Hf O Hf Hf O O O O La La La O Hg O La O O O O O Hg La La", "tags": "0000110001101111111110100001111010101101010011010100110011100000000011001221112122121221222111111121221122212212212212111222111122122112212221111111111111111111111", "positions_angstrom": [[4.75, 7.036, 8.502], [2.42, 5.132, 5.757], [0.911, 1.338, 6.022], [9.968, 1.146, 5.252], [5.712, 0.238, 11.563], [7.028, 5.39, 9.092], [4.015, 5.354, 6.134], [6.361, 6.863, 8.712], [9.177, 10.267, 5.686], [10.125, 8.195, 9.632], [2.004, 3.224, 12.851], [8.077, 5.046, 7.855], [5.376, 3.131, 14.497], [4.399, 0.804, 10.764], [5.81, 4.311, 9.368], [9.522, 9.556, 10.302], [3.27, 4.624, 10.015], [7.907, 9.456, 10.46], [4.514, 0.705, 9.152], [2.087, 8.827, 9.207], [1.808, 4.659, 9.323], [4.184, 5.686, 7.743], [3.015, 8.612, 10.548], [8.884, 2.545, 7.967], [4.571, 6.675, 5.346], [6.017, 2.934, 6.109], [1.333, 4.062, 6.35], [7.213, 0.348, 10.986], [2.231, 7.838, 11.671], [6.91, 6.99, 12.411], [3.305, 10.163, 11.102], [9.097, 10.41, 7.326], [6.508, 4.304, 14.562], [2.568, 8.235, 5.365], [-0.047, 1.995, 11.902], [8.727, 3.839, 6.994], [10.121, 0.533, 14.101], [7.033, 1.262, 9.631], [7.56, 3.459, 5.905], [6.834, 5.468, 11.982], [10.188, 4.301, 6.357], [4.385, 2.448, 10.986], [1.618, 2.688, 5.516], [0.97, 7.788, 8.718], [1.287, 6.217, 9.046], [9.744, 0.709, 12.573], [4.386, 8.223, 7.442], [7.554, 4.107, 15.778], [6.209, 0.022, 7.361], [9.844, 0.506, 9.652], [0.701, 8.116, 7.183], [10.209, 9.089, 5.165], [0.849, 4.009, 10.457], [0.581, 3.489, 12.031], [6.171, 10.5, 5.731], [0.667, 1.459, 7.621], [7.716, 5.371, 10.572], [10.205, 4.604, 12.763], [4.204, 7.622, 9.926], [5.818, 1.536, 5.27], [7.659, 10.104, 5.155], [1.819, 3.884, 7.872], [4.148, 8.184, 5.82], [5.887, 1.155, 8.471], [1.2, 8.951, 5.879], [4.926, 4.071, 5.717], [9.696, 1.158, 8.211], [5.078, 9.391, 5.23], [7.355, 4.458, 13.152], [4.68, 4.008, 10.506], [1.77, 10.483, 5.891], [5.759, 2.565, 7.68], [3.738, 7.54, 19.492], [3.864, 2.291, 23.006], [-0.137, 9.295, 21.417], [6.263, 3.985, 19.668], [2.441, 0.444, 15.784], [4.865, 9.263, 19.284], [6.53, 7.541, 21.903], [3.48, 9.265, 17.674], [3.866, 5.79, 23.004], [2.72, 0.542, 23.427], [3.682, 4.039, 19.439], [5.163, 7.54, 23.375], [5.659, 5.711, 14.702], [-0.134, 5.793, 21.417], [5.114, 9.294, 21.419], [6.108, 2.178, 17.66], [-0.089, 4.041, 23.372], [7.64, 2.291, 21.614], [7.642, 5.791, 21.612], [2.265, 3.999, 17.847], [6.245, 7.516, 19.803], [0.86, 5.875, 17.686], [0.799, 4.042, 19.662], [4.834, 5.807, 19.252], [8.743, 5.219, 18.352], [8.624, 2.485, 18.156], [7.97, 4.041, 23.425], [-0.244, 5.906, 19.348], [5.111, 2.292, 21.418], [2.722, 7.542, 23.426], [1.638, 6.107, 13.796], [6.262, 9.2, 17.833], [-0.14, 2.29, 21.414], [9.115, 2.29, 23.002], [2.719, 4.042, 23.43], [1.069, 0.554, 19.743], [5.161, 4.04, 23.375], [9.118, 9.29, 23.005], [6.268, 0.555, 19.734], [9.115, 5.79, 23.002], [-0.086, 0.542, 23.374], [7.286, 4.019, 17.789], [1.279, 4.041, 21.901], [2.392, 9.292, 21.615], [2.325, 0.556, 17.917], [5.114, 5.791, 21.418], [7.417, 0.408, 16.036], [9.036, 0.522, 19.607], [0.974, 2.213, 17.743], [7.972, 0.543, 23.43], [3.866, 9.292, 23.004], [6.529, 0.541, 21.904], [3.509, 2.311, 17.593], [-0.356, 9.34, 19.33], [7.544, 7.566, 18.099], [5.049, 9.324, 14.562], [2.389, 2.292, 21.616], [2.393, 5.79, 21.615], [4.826, 2.302, 19.271], [5.162, 0.543, 23.376], [1.278, 0.541, 21.9], [2.286, 7.549, 17.968], [3.411, 5.823, 17.668], [7.641, 9.292, 21.621], [1.28, 7.541, 21.901], [0.904, 9.436, 17.76], [7.972, 7.538, 23.429], [-0.087, 7.543, 23.373], [6.528, 4.041, 21.901], [6.224, 5.875, 17.774], [7.573, 0.579, 18.087], [-0.249, 2.167, 19.308], [9.039, 7.568, 19.479], [8.792, 9.387, 17.78], [1.618, 7.73, 15.942], [1.984, 4.16, 15.842], [3.417, 4.88, 14.14], [10.031, 9.29, 15.7], [6.839, 7.78, 14.5], [8.311, 7.302, 16.262], [3.252, 8.548, 15.028], [8.145, 0.893, 12.187], [0.201, 6.925, 12.2], [1.072, 7.581, 19.7], [10.155, 9.768, 11.79], [9.696, 7.631, 14.073], [5.248, 4.898, 11.756], [3.744, 0.55, 19.428], [1.966, 1.822, 14.404], [5.355, 1.004, 15.566], [0.039, 5.658, 15.366]]}, "run_times": ["melt and quench of 2 cells with the learned potential PET-MAD, 64 runs (163 atoms): 2,840 to 6,545 s each on 4 vCPUs (AMD EPYC, Intel Xeon).", "r²SCAN relaxation, 112 runs (163 atoms): 130 to 1,193 s each on 16 vCPUs (AMD EPYC, Intel Xeon).", "HSE06 single point, 4 runs (163 atoms): 837 to 1,008 s each on 16 vCPUs (Intel Xeon)."]}